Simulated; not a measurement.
{"formula": "YFe3", "space_group": "P6_3/mmc", "property": "orbital make-up of the electronic states", "method": {"name": "r²SCAN, with Löwdin's projections of the states", "program": "our DFT code", "known_error": "In our tests on 61 crystals, our DFT code and VASP agreed within 0.05 eV on a centre and 1 point on a share nine times in ten, but another choice of orbitals often changes a share by 10 to 60% of itself, and typically moves a centre by 0.1 eV, or by 0.3 for an early metal's d and 0.7 for a metal's p."}, "notes": ["Our DFT code projects the states on free atoms' orbitals, made orthogonal by Löwdin's method, and our own script averages over energy, so counts and shares are approximate.", "A shell's centre is the mean energy of the middle 80% of its filled states, over all its element's atoms, and its marks are the means around their 10% and 90% points. Its count includes its share of the bonds, so a formally empty shell has one too.", "Energies are from the Fermi level, and states are counted down to −12 eV, or −17 for Y 4d. A shell may have gaps between its marks, so its centre is a mean and needn't be a level. Weight in a distant band can pull a mark far out, and the centre too.", "Densities of states are of both spins, and are converged to about 5%, except beside narrow peaks and in dips. Those at the Fermi level are averaged over about 0.1 eV, so beside a steep edge they take in its tail.", "The rest of the states lies in shells that aren't named, such as most elements' outer s, or in no orbital, as between the atoms. Most metals' empty p shells aren't projected on, so their neighbours' counts and shares take in part of that weight.", "The d shell of Y is wide enough to take in part of the neighbours' states, so its weight in the filled states and at the Fermi level can be too high.", "The remaining notes are on the crystal's structure and ground state.", "r²SCAN puts the magnetic metals Cr, Fe and Co too low in energy beside many of their compounds, so one that has been made can seem unstable, most of all where that element is among its competing phases.", "r²SCAN can give a metal moments that are too large, or that the real one lacks, and can choose the wrong order."], "values": {"filled_shells": {"Y 4d": {"electrons_per_atom": 2.4, "centre_eV": -1.87, "lower_mark_eV": -4.2, "upper_mark_eV": -0.3}, "Fe 3d": {"electrons_per_atom": 6.8, "centre_eV": -2.26, "lower_mark_eV": -3.9, "upper_mark_eV": -0.6}}, "states_at_the_fermi_level_per_eV_per_atom": 0.53, "mean_states_per_eV_per_atom_in_ranges_from_the_fermi_level": {"−1.5 to 0 eV": 1.37, "−0.3 to 0 eV": 1.05, "0 to 0.3 eV": 0.53, "0 to 1.5 eV": 0.68}, "shares_at_the_fermi_level_percent": {"Fe 3d": 64, "Y 4d": 13, "the rest": 23}, "states_at_the_fermi_level_per_eV_per_atom_of_its_element": {"Y 4d": 0.28, "Fe 3d": 0.45}}, "structure": {"cell": {"a": 5.187, "c": 16.257}, "sites": [["Y", "2c", "1/3", "2/3", 0.25], ["Y", "4f", "1/3", "2/3", 0.0368], ["Fe", "2a", 0, 0, 0], ["Fe", "2b", 0, 0, 0.25], ["Fe", "2d", "1/3", "2/3", 0.75], ["Fe", "12k", 0.1655, 0.331, 0.6298]], "relaxed_in": "r²SCAN", "starting_structure": "a calculated one from the Materials Project"}, "ground_state": {"method": "r²SCAN", "program": "our DFT code", "energy_above_hull_meV_per_atom": 28, "magnetic_order": "ferrimagnetic"}, "notes_on_the_results": {"notes": ["Within 1.5 eV of the Fermi level the density of states, per eV and atom and averaged over about 0.1 eV, is highest (1.59) at −0.65 eV. Within 1.5 eV of the Fermi level it is lowest (0.49) at +0.05 eV."]}, "run_times": {"this_property": ["Our DFT code, r²SCAN single point with density of states (24 atoms, 192 k-points, 900-point k-mesh for the density of states, spin-polarised): 1.9 min on 16 vCPUs (AMD EPYC)."]}}